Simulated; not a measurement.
{"formula": "Ag6Zn6Bi", "space_group": "Immm", "property": "electric field gradients and quadrupole couplings", "method": {"name": "r²SCAN", "program": "dft", "known_error": "In our tests on 74 crystals, 83 quadrupole couplings of various elements lay typically 10% from the measured ones, and within 25% four times in five, though small ones can be far off."}, "notes": ["The gradients are for atoms at rest. Vzz is the tensor's principal value of largest size. A coupling is the size of eQVzz/h, for the isotope's tabulated quadrupole moment Q (Stone, IAEA, INDC(NDS)-0833, 2021, and for Bi arXiv:2503.19488). A site's number counts its element's sites in the structure's order. The gradients are calculated with harder PAW data than usual, which can change the gradients at elements other than Bi by about a tenth.", "Spin–orbit coupling is left out, which can move the gradients at and beside Bi. In our tests it moved some heavy elements' by next to nothing, and Bi's in Bi₂Se₃ by over half."], "caution": "Some of these results are doubtful; see the notes after them.", "values": {"sites": {"Ag1": {"Vzz_1e21_V_per_m2": -2.2, "asymmetry": 0.77}, "Ag2": {"Vzz_1e21_V_per_m2": -5.13, "asymmetry": 0.06}, "Ag3": {"Vzz_1e21_V_per_m2": -2.72, "asymmetry": 0.52}, "Zn1": {"Vzz_1e21_V_per_m2": -3.53, "asymmetry": 0.25, "isotope": "67Zn", "quadrupole_coupling_size_MHz": 10.4, "highest_NQR_line_MHz": 3.09}, "Zn2": {"Vzz_1e21_V_per_m2": 4.84, "asymmetry": 0.49, "isotope": "67Zn", "quadrupole_coupling_size_MHz": 14.3, "highest_NQR_line_MHz": 4.11}, "Bi": {"Vzz_1e21_V_per_m2": 15.1, "asymmetry": 0.27, "Vzz_axis": "along c (towards a neighbouring Ag)", "isotope": "209Bi", "quadrupole_coupling_size_MHz": 154, "highest_NQR_line_MHz": 25.6}}}, "structure": {"cell": {"a": 5.188, "b": 9.029, "c": 9.337}, "sites": [["Ag", "4g", 0, 0.3483, 0], ["Ag", "4h", 0, 0.3008, 0.5], ["Ag", "4i", 0, 0, 0.3509], ["Zn", "4j", 0.5, 0, 0.2361], ["Zn", "8k", 0.25, 0.25, 0.25], ["Bi", "2a", 0, 0, 0]], "relaxed_in": "r²SCAN", "starting_structure": "a calculated one from the Alexandria database"}, "ground_state": {"method": "r²SCAN", "program": "dft", "energy_above_hull_meV_per_atom": 31, "magnetic_order": "none"}, "notes_on_the_results": {"notes": ["At Bi, a coarser mesh of k-points changes the gradient by 5%.", "By Löwdin's projections, Bi's p orbital along the axis of Vzz holds 1.28 electrons, and the two across it 1.30 each on average. These counts move charge from anions to cations, so they compare only between sites with like neighbours, and to about 0.03 electron. In our tests an imbalance of under 0.2 electron followed the gradient poorly.", "At Ag1, Ag2, Ag3, Zn1 and Zn2, a coarser mesh of k-points may change the gradient by up to a quarter, or by 0.04 × 10²¹ V/m² where it is small."]}, "run_times": {"this_property": ["r²SCAN single point with electric field gradients, 2 runs (13 atoms, 800 eV cutoff): 38 s (500 k-points) and 54 s (864 k-points) on 16 vCPUs (AMD EPYC).", "r²SCAN single point (13 atoms, 500 k-points): 23 s on 16 vCPUs (AMD EPYC).", "Together these used 31 vCPU-minutes."]}}